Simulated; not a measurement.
{"subject": "A step of wet etching: the Hf–O bond of HfF₃–OSi(OH)₃, attacked in water by HF, with 3 further water molecules", "context": "The cluster is a free molecule that stands for one site of a silicate of Hf, with no lattice to hold it. A metal starts with at most four neighbours here, fewer than it has in many solids, and so may react far more easily than its film. Its levels include its uptake of water, which is taken to be fast, so they aren't like for like with a nonmetal's. It can take up only the case's own few waters, which it shares with any second metal, so it may still have too few. The etchant is met in dilute HF. Clusters and etchants are crossed systematically, so this needn't be a workable etch, and one step's rate isn't a film's etch rate.", "cluster_smiles": "O[Si](O)(O)[O:2][Hf:1]([F])([F])[F]", "etchant_smiles": "[FH:3]", "numbered_atoms": "1 is the centre, 2 leaves it, and 3 or an atom like it attacks. Protons on N, O, S and halogens are free to move, so the names are of the starting forms.", "total_charge": 0, "method": {"search": "A learned potential (OrbMol-v2), with a correction for the solvent that we fitted to DFT, searched at random for the complexes, intermediates and saddles, with protons passing directly or by way of the other molecules. It kept only paths on which the named etchant breaks the named bond, though a water may bind the centre too, and which leave the cluster's other bonds whole. So an attack by another of the molecules, on another bond or on a capping group may be faster. It also left out structures with a further bridge to a metal, which can be much lower. Most of that search ran on a quicker network that we taught to copy the potential, which then refined the lowest. A second search tried more of the waters on each metal, and other ways of sharing them and their protons, at the minima and saddles of the likelier paths, and a third did so again at those that then seemed to decide the barrier. DFT converged those that seemed clearly lower, and ωB97M-V chose among them. B3LYP-D4 binds each of a metal's ligands about 10 kJ/mol more weakly than ωB97M-V. That, and its liking for H₃O⁺, were then allowed for in choosing those forms, the paths and the side wells. All structures are closed shells, so no path by way of radicals, or of the solid's own electrons and holes, was searched.", "structures_and_vibrations": "B3LYP-D4 in PySCF, in a C-PCM continuum of water with SMD's radii (but at least 2 Å for metals), then converged the lowest candidates, followed each saddle downhill to both its ends by relaxations in short steps, and gave the vibrations, by differences of its forces. Its basis is def2-SVP on H to F, and def2-TZVP on heavier atoms without the main groups' f functions, with diffuse functions on N, chalcogens and halogens. Every structure, vibration and energy here is from DFT or beyond. ", "energies": "Final energies are single points by PySCF, in the def2-TZVPD basis with density fitting, in SMD's continuum of water at 25 °C, with SMD18's radii for Br and I and at least 2 Å for each metal. Elements past Kr have def2's scalar-relativistic core potentials, and there is no other relativity, no spin–orbit coupling and no counterpoise correction. The second continuum is C-PCM, with 1.2 times the van der Waals radii (1.32 Å for H, and at least 2.4 Å for metals) and no surface tensions. The values in a vacuum are on the same structures. There most ions with two or more negative charges don't bind their last electrons, which only the basis holds in. CCSD(T) is a composite estimate of its basis limit in a vacuum, with ωB97M-V's solvation energy added: Hartree–Fock in quadruple zeta, MP2's correlation extrapolated from triple and quadruple zeta (both by PySCF), and Psi4's DLPNO-CCSD(T) less its local MP2 in triple zeta, with its normal cut-offs, but for a tight one on pairs and looser ones on triples. The bases are jun-cc-pV(n+d)Z for H, B to F and Al to Cl, cc-pwCVnZ for the d block, and aug-cc-pwCVnZ less its highest diffuse shell for the heavier p block, with core potentials from Cu on. The d block's outer cores and the heavier p block's d shells are correlated, and other cores are frozen. On 14 small reactions of ours, the local approximation was 0.014 eV (0.6% of their mean size) from canonical CCSD(T) on average, and at most 0.04 eV (3%), and bound every complex a little too weakly.", "charges_and_bond_orders": "Charges, Wiberg's bond orders (both in intrinsic atomic orbitals) and frontier levels are ωB97M-V's in SMD. Atoms are numbered by their lines in that point's own structure, and angles are in degrees.", "free_energies": "A free energy adds to each method's energy the zero-point and thermal terms of a rigid rotor and harmonic oscillator, with Grimme's free-rotor entropy for soft modes, at 1 mol/L. Each state is the lowest arrangement that was found for it, with no symmetry number or entropy of conformers, so values are for one bond. Changes of conformer and of hydrogen bonds, the moves of protons away from an intermediate's centre or within the reactants' and products' complexes, and a metal's uptake of water are all taken to be fast.", "barriers_and_rates": "The barrier is the largest rise in free energy along the path, from the separate reactants, their complex, or any intermediate that is reached before that rise's top. B3LYP-D4, with estimated thermal terms, judges which minima off the path are so reached. But where such a minimum seemed deep enough to raise the barrier, and its way in lay within about 30 kJ/mol of that top, ωB97M-V at 25 °C settles it for all methods. Every method's barrier is along the path that is lowest by ωB97M-V, which needn't be its own lowest. Rates are Eyring's, with no tunnelling or recrossing. The continuum is that of pure water at 25 °C at every temperature, which is a rough stand-in for a hot or concentrated bath, and its own entropy is counted in the energy. Bringing molecules together costs a gas's entropy here, so a barrier from the separate reactants probably grows too fast with temperature, by roughly 15 kJ/mol in 100 K, and these rates give no reliable activation energy."}, "known_errors": "These calculations missed their check against measurements, in every method. On 31 measured rates of molecules in water, ωB97M-V's barriers are 13 kJ/mol (17%) off on average, which is over a hundredfold in rate. It orders 49 of 53 clearly different pairs of molecules' rates rightly, but its differences are about as far off as the measured ones are large. Against 19 etch rates of Si, Ge and their compounds, each taken as one site's barrier, it's 27 kJ/mol (30%) off, and orders only 16 of 21 clear pairs rightly, so it doesn't predict selectivities. Its 22 activation energies are 30 kJ/mol (51%) too low on average. No molecule tested an oxidation, fluoride's attack on Si, or any bond of Si or Ge but Si–O, and nothing tested HfO₂, ZrO₂, a low-k film or any III–V compound but AlN. For metals, ωB97M-V's barriers are 15 kJ/mol (29%) too low on average for eight exchanges on dissolved Al and Ga. Against nine etch rates of metals' oxides they are 44 (54%) too low, and order only 8 of 14 clear pairs rightly. In our own tests, three new searches in place of the one, with an earlier and less thorough way of following them up, moved 102 barriers by 4 kJ/mol (6%) on average, 13 of them by over 10, and by at most 26. Converging and vibrating the structures again in a triple-zeta basis on every atom moved 21 smaller cases' barriers by 1.2 kJ/mol (1.4%) on average, and by at most 4. The forces leave out the grid's response. Adding it, on a finer grid, moved 34 structures' free energies by 0.3 kJ/mol on average (0.4% of a typical barrier), and by at most 3.", "separate_reactants": {"about": "The zero of every level is the cluster alone at 1 mol/L, and the etchant together with its waters at 1 mol/L, each in the continuum. Its metal has taken up no more water there, so the other levels include any that it then binds.", "cluster": {"centre": "Hf6", "centre's_charge": 2.11, "centre's_neighbours": [{"atoms": "Hf6–O5", "group": "O(Si), which leaves", "length_ang": 1.948, "bond_order": 0.89, "charge": -0.94, "hydrogen_bonds_accepted": 0}, {"atoms": "Hf6–F7", "group": "F", "length_ang": 1.946, "bond_order": 0.76, "charge": -0.55, "hydrogen_bonds_accepted": 0, "angle_from_the_leaving_atom": 109}, {"atoms": "Hf6–F8", "group": "F", "length_ang": 1.944, "bond_order": 0.76, "charge": -0.55, "hydrogen_bonds_accepted": 0, "angle_from_the_leaving_atom": 108}, {"atoms": "Hf6–F9", "group": "F", "length_ang": 1.947, "bond_order": 0.75, "charge": -0.55, "hydrogen_bonds_accepted": 0, "angle_from_the_leaving_atom": 109}], "highest_filled_eV": -11.519, "lowest_empty_eV": 0.431}, "etchant_with_its_waters": {"molecules": "HF + 3 H₂O", "highest_filled_eV": -11.694}}, "mechanism": "binding first: the metal takes a new group, beside its waters or in place of one, and the bond breaks afterwards", "lowest_path_found": [{"point": "the reactants' complex", "molecules": "HfSiH₇O₆F₃ + HF + H₂O", "free_energy_at_25_C_kJ_per_mol": {"ωB97M-V": -79.9, "PBE0-D3(BJ)": -65.6, "r²SCAN-D4": -81.1, "LC-ωPBE-D3(BJ)": -73.4, "ωB97M-V in C-PCM": -110.8}, "energy_without_thermal_terms_by_ωB97M-V_kJ_per_mol": -142.4, "centre": "Hf6", "centre's_charge": 1.87, "centre's_neighbours": [{"atoms": "Hf6–O5", "group": "O(Si), which leaves", "length_ang": 2.026, "bond_order": 0.72, "charge": -0.98, "hydrogen_bonds_accepted": 0}, {"atoms": "Hf6–F7", "group": "F", "length_ang": 1.993, "bond_order": 0.66, "charge": -0.59, "hydrogen_bonds_accepted": 0, "angle_from_the_leaving_atom": 158}, {"atoms": "Hf6–F8", "group": "F", "length_ang": 1.974, "bond_order": 0.72, "charge": -0.56, "hydrogen_bonds_accepted": 0, "angle_from_the_leaving_atom": 98}, {"atoms": "Hf6–F9", "group": "F", "length_ang": 2.008, "bond_order": 0.63, "charge": -0.55, "hydrogen_bonds_accepted": 1, "angle_from_the_leaving_atom": 96}, {"atoms": "Hf6–O11", "group": "OH₂", "length_ang": 2.263, "bond_order": 0.36, "charge": -0.7, "hydrogen_bonds_accepted": 0, "angle_from_the_leaving_atom": 81}, {"atoms": "Hf6–O13", "group": "OH₂", "length_ang": 2.27, "bond_order": 0.35, "charge": -0.71, "hydrogen_bonds_accepted": 0, "angle_from_the_leaving_atom": 84}]}, {"point": "saddle 1", "what": "Between the two ends of its descents, Hf6–F10 forms and H17 moves from F10 to O12.", "unstable_mode_per_cm": "91i", "that_mode_mostly_changes": ["Hf6–F10"], "free_energy_at_25_C_kJ_per_mol": {"ωB97M-V": -48.9, "PBE0-D3(BJ)": -28.5, "r²SCAN-D4": -45.3, "LC-ωPBE-D3(BJ)": -39.0, "ωB97M-V in C-PCM": -87.2}, "energy_without_thermal_terms_by_ωB97M-V_kJ_per_mol": -111.4, "centre": "Hf6", "centre's_charge": 1.86, "centre's_neighbours": [{"atoms": "Hf6–O5", "group": "O(Si), which leaves", "length_ang": 2.037, "bond_order": 0.68, "charge": -0.98, "hydrogen_bonds_accepted": 0}, {"atoms": "Hf6–F7", "group": "F", "length_ang": 2.006, "bond_order": 0.64, "charge": -0.6, "hydrogen_bonds_accepted": 0, "angle_from_the_leaving_atom": 151}, {"atoms": "Hf6–F8", "group": "F", "length_ang": 1.975, "bond_order": 0.7, "charge": -0.57, "hydrogen_bonds_accepted": 0, "angle_from_the_leaving_atom": 105}, {"atoms": "Hf6–F9", "group": "F", "length_ang": 1.978, "bond_order": 0.7, "charge": -0.57, "hydrogen_bonds_accepted": 0, "angle_from_the_leaving_atom": 109}, {"atoms": "Hf6–F10", "group": "FH", "length_ang": 2.807, "bond_order": 0.11, "charge": -0.54, "hydrogen_bonds_accepted": 0, "angle_from_the_leaving_atom": 70}, {"atoms": "Hf6–O11", "group": "OH₂", "length_ang": 2.3, "bond_order": 0.33, "charge": -0.7, "hydrogen_bonds_accepted": 0, "angle_from_the_leaving_atom": 79}, {"atoms": "Hf6–O13", "group": "OH₂", "length_ang": 2.31, "bond_order": 0.32, "charge": -0.69, "hydrogen_bonds_accepted": 0, "angle_from_the_leaving_atom": 81}], "other_changing_bonds": [{"atoms": "F10–H17", "length_ang": 1.009, "bond_order": 0.56}, {"atoms": "O12–H17", "length_ang": 1.427, "bond_order": 0.25}]}, {"point": "intermediate 1", "what": "an intermediate with the bond whole, and a new group other than water on the metal", "molecules": "HfSiH₅O₅F₄⁻ + H₃O⁺ + H₂O", "free_energy_at_25_C_kJ_per_mol": {"ωB97M-V": -82.1, "PBE0-D3(BJ)": -68.1, "r²SCAN-D4": -82.9, "LC-ωPBE-D3(BJ)": -75.6, "ωB97M-V in C-PCM": -115.5}, "energy_without_thermal_terms_by_ωB97M-V_kJ_per_mol": -156.1, "centre": "Hf6", "centre's_charge": 1.86, "centre's_neighbours": [{"atoms": "Hf6–O5", "group": "O(Si), which leaves", "length_ang": 2.053, "bond_order": 0.66, "charge": -0.99, "hydrogen_bonds_accepted": 0}, {"atoms": "Hf6–F7", "group": "F", "length_ang": 1.999, "bond_order": 0.65, "charge": -0.6, "hydrogen_bonds_accepted": 0, "angle_from_the_leaving_atom": 92}, {"atoms": "Hf6–F8", "group": "F", "length_ang": 2.01, "bond_order": 0.63, "charge": -0.61, "hydrogen_bonds_accepted": 0, "angle_from_the_leaving_atom": 167}, {"atoms": "Hf6–F9", "group": "F", "length_ang": 1.983, "bond_order": 0.69, "charge": -0.58, "hydrogen_bonds_accepted": 0, "angle_from_the_leaving_atom": 97}, {"atoms": "Hf6–F10", "group": "F", "length_ang": 2.084, "bond_order": 0.49, "charge": -0.58, "hydrogen_bonds_accepted": 1, "angle_from_the_leaving_atom": 90}, {"atoms": "Hf6–O12", "group": "OH₂", "length_ang": 2.275, "bond_order": 0.35, "charge": -0.71, "hydrogen_bonds_accepted": 0, "angle_from_the_leaving_atom": 85}]}, {"point": "saddle 2", "what": "Between the two ends of its descents, H17 moves from O12 to O5.", "unstable_mode_per_cm": "541i", "that_mode_mostly_changes": ["O12–H17", "O5–H17"], "free_energy_at_25_C_kJ_per_mol": {"ωB97M-V": -88.4, "PBE0-D3(BJ)": -75.4, "r²SCAN-D4": -92.9, "LC-ωPBE-D3(BJ)": -84.6, "ωB97M-V in C-PCM": -121.3}, "energy_without_thermal_terms_by_ωB97M-V_kJ_per_mol": -146.5, "note": "By ωB97M-V, with the thermal terms, it lies under a neighbouring minimum, and so is no barrier from that side.", "centre": "Hf6", "centre's_charge": 1.9, "centre's_neighbours": [{"atoms": "Hf6–O5", "group": "OH(Si), which leaves", "length_ang": 2.223, "bond_order": 0.4, "charge": -0.93, "hydrogen_bonds_accepted": 0}, {"atoms": "Hf6–F7", "group": "F", "length_ang": 1.975, "bond_order": 0.71, "charge": -0.56, "hydrogen_bonds_accepted": 0, "angle_from_the_leaving_atom": 169}, {"atoms": "Hf6–F8", "group": "F", "length_ang": 2.015, "bond_order": 0.6, "charge": -0.57, "hydrogen_bonds_accepted": 1, "angle_from_the_leaving_atom": 89}, {"atoms": "Hf6–F9", "group": "F", "length_ang": 1.969, "bond_order": 0.72, "charge": -0.56, "hydrogen_bonds_accepted": 0, "angle_from_the_leaving_atom": 92}, {"atoms": "Hf6–F10", "group": "F", "length_ang": 2.009, "bond_order": 0.62, "charge": -0.59, "hydrogen_bonds_accepted": 1, "angle_from_the_leaving_atom": 82}, {"atoms": "Hf6–O11", "group": "OH₂", "length_ang": 2.284, "bond_order": 0.34, "charge": -0.71, "hydrogen_bonds_accepted": 0, "angle_from_the_leaving_atom": 82}], "other_changing_bonds": [{"atoms": "O5–H17", "length_ang": 1.198, "bond_order": 0.41}, {"atoms": "O12–H17", "length_ang": 1.219, "bond_order": 0.41}]}, {"point": "intermediate 2", "what": "an intermediate with the bond whole, and a new group other than water on the metal", "molecules": "HfSiH₆O₅F₄ + 2 H₂O", "free_energy_at_25_C_kJ_per_mol": {"ωB97M-V": -92.7, "PBE0-D3(BJ)": -76.8, "r²SCAN-D4": -91.8, "LC-ωPBE-D3(BJ)": -86.3, "ωB97M-V in C-PCM": -123.8}, "energy_without_thermal_terms_by_ωB97M-V_kJ_per_mol": -157.5, "centre": "Hf6", "centre's_charge": 1.91, "centre's_neighbours": [{"atoms": "Hf6–O5", "group": "OH(Si), which leaves", "length_ang": 2.281, "bond_order": 0.34, "charge": -0.86, "hydrogen_bonds_accepted": 0}, {"atoms": "Hf6–F7", "group": "F", "length_ang": 1.972, "bond_order": 0.71, "charge": -0.56, "hydrogen_bonds_accepted": 0, "angle_from_the_leaving_atom": 92}, {"atoms": "Hf6–F8", "group": "F", "length_ang": 2.018, "bond_order": 0.6, "charge": -0.58, "hydrogen_bonds_accepted": 1, "angle_from_the_leaving_atom": 82}, {"atoms": "Hf6–F9", "group": "F", "length_ang": 1.964, "bond_order": 0.74, "charge": -0.55, "hydrogen_bonds_accepted": 0, "angle_from_the_leaving_atom": 171}, {"atoms": "Hf6–F10", "group": "F", "length_ang": 2.005, "bond_order": 0.63, "charge": -0.58, "hydrogen_bonds_accepted": 1, "angle_from_the_leaving_atom": 84}, {"atoms": "Hf6–O12", "group": "OH₂", "length_ang": 2.237, "bond_order": 0.38, "charge": -0.71, "hydrogen_bonds_accepted": 0, "angle_from_the_leaving_atom": 84}]}, {"point": "saddle 3", "what": "Between the two ends of its descents, Hf6–O5 breaks.", "unstable_mode_per_cm": "108i", "that_mode_mostly_changes": ["O5–Hf6"], "free_energy_at_25_C_kJ_per_mol": {"ωB97M-V": -72.2, "PBE0-D3(BJ)": -48.7, "r²SCAN-D4": -69.4, "LC-ωPBE-D3(BJ)": -60.6, "ωB97M-V in C-PCM": -108.6}, "energy_without_thermal_terms_by_ωB97M-V_kJ_per_mol": -144.0, "centre": "Hf6", "centre's_charge": 1.9, "centre's_neighbours": [{"atoms": "Hf6–O5", "group": "OH(Si), which leaves", "length_ang": 2.81, "bond_order": 0.13, "charge": -0.9, "hydrogen_bonds_accepted": 0}, {"atoms": "Hf6–F7", "group": "F", "length_ang": 2.008, "bond_order": 0.61, "charge": -0.58, "hydrogen_bonds_accepted": 1, "angle_from_the_leaving_atom": 74}, {"atoms": "Hf6–F8", "group": "F", "length_ang": 1.983, "bond_order": 0.7, "charge": -0.57, "hydrogen_bonds_accepted": 0, "angle_from_the_leaving_atom": 141}, {"atoms": "Hf6–F9", "group": "F", "length_ang": 1.98, "bond_order": 0.7, "charge": -0.57, "hydrogen_bonds_accepted": 0, "angle_from_the_leaving_atom": 136}, {"atoms": "Hf6–F10", "group": "F", "length_ang": 2.003, "bond_order": 0.63, "charge": -0.57, "hydrogen_bonds_accepted": 1, "angle_from_the_leaving_atom": 81}, {"atoms": "Hf6–O11", "group": "OH₂", "length_ang": 2.299, "bond_order": 0.34, "charge": -0.7, "hydrogen_bonds_accepted": 0, "angle_from_the_leaving_atom": 67}, {"atoms": "Hf6–O13", "group": "OH₂", "length_ang": 2.311, "bond_order": 0.32, "charge": -0.7, "hydrogen_bonds_accepted": 0, "angle_from_the_leaving_atom": 61}]}, {"point": "the products' complex", "molecules": "HfH₄O₂F₄ + SiH₄O₄ + H₂O", "free_energy_at_25_C_kJ_per_mol": {"ωB97M-V": -100.3, "PBE0-D3(BJ)": -84.4, "r²SCAN-D4": -97.7, "LC-ωPBE-D3(BJ)": -95.3, "ωB97M-V in C-PCM": -131.3}, "energy_without_thermal_terms_by_ωB97M-V_kJ_per_mol": -163.3, "centre": "Hf6", "centre's_charge": 1.91, "centre's_neighbours": [{"atoms": "Hf6–O5", "group": "OH(Si), which leaves", "length_ang": 4.191, "bond_order": 0, "charge": -0.88, "hydrogen_bonds_accepted": 1}, {"atoms": "Hf6–F7", "group": "F", "length_ang": 1.975, "bond_order": 0.71, "charge": -0.57, "hydrogen_bonds_accepted": 0}, {"atoms": "Hf6–F8", "group": "F", "length_ang": 2.027, "bond_order": 0.58, "charge": -0.58, "hydrogen_bonds_accepted": 1}, {"atoms": "Hf6–F9", "group": "F", "length_ang": 1.976, "bond_order": 0.71, "charge": -0.57, "hydrogen_bonds_accepted": 0}, {"atoms": "Hf6–F10", "group": "F", "length_ang": 1.988, "bond_order": 0.67, "charge": -0.59, "hydrogen_bonds_accepted": 0}, {"atoms": "Hf6–O11", "group": "OH₂", "length_ang": 2.214, "bond_order": 0.4, "charge": -0.7, "hydrogen_bonds_accepted": 0}, {"atoms": "Hf6–O13", "group": "OH₂", "length_ang": 2.247, "bond_order": 0.36, "charge": -0.71, "hydrogen_bonds_accepted": 0}]}], "barrier": {"at_25_C_kJ_per_mol": {"ωB97M-V": 31.1, "PBE0-D3(BJ)": 37.1, "r²SCAN-D4": 35.8, "LC-ωPBE-D3(BJ)": 34.5, "ωB97M-V in C-PCM": 23.6}, "range_over_the_methods_kJ_per_mol": 13.5, "that_range_as_percent_of_ωB97M-V's_barrier": 43, "by_ωB97M-V_it_runs": "from the reactants' complex to saddle 1", "its_parts_by_ωB97M-V_kJ_per_mol": {"energy_in_a_vacuum": 83.8, "the_continuum": -52.8, "zero_point_energy": 0.2, "thermal_enthalpy": 0.5, "minus_T_times_entropy": -0.6}, "the_same_rise_by_the_structures'_B3LYP-D4_kJ_per_mol": 36.9}, "rates": [{"celsius": 25, "barrier_by_ωB97M-V_kJ_per_mol": 31.1, "log10_of_the_rate_per_second_with_1_mol_per_L_of_etchant": {"ωB97M-V": 7.3, "PBE0-D3(BJ)": 6.3, "r²SCAN-D4": 6.5, "LC-ωPBE-D3(BJ)": 6.8, "ωB97M-V in C-PCM": 8.7}}, {"celsius": 80, "barrier_by_ωB97M-V_kJ_per_mol": 30.8, "log10_of_the_rate_per_second_with_1_mol_per_L_of_etchant": {"ωB97M-V": 8.3, "PBE0-D3(BJ)": 7.4, "r²SCAN-D4": 7.6, "LC-ωPBE-D3(BJ)": 7.8, "ωB97M-V in C-PCM": 9.4}}], "another_path": {"mechanism": "binding first: the metal takes a new group, beside its waters or in place of one, and the bond breaks afterwards", "points": ["the reactants' complex", {"point": "saddle 4", "what": "Between the two ends of its descents, Hf6–F10 forms and H17 moves from F10 to O5.", "unstable_mode_per_cm": "220i", "that_mode_mostly_changes": ["O5–H17", "F10–H17"], "free_energy_at_25_C_kJ_per_mol": {"ωB97M-V": -36.4, "PBE0-D3(BJ)": -19.2, "r²SCAN-D4": -38.7, "LC-ωPBE-D3(BJ)": -29.9, "ωB97M-V in C-PCM": -75.3}, "energy_without_thermal_terms_by_ωB97M-V_kJ_per_mol": -96.1, "centre": "Hf6", "centre's_charge": 1.86, "centre's_neighbours": [{"atoms": "Hf6–O5", "group": "O(Si), which leaves", "length_ang": 2.2, "bond_order": 0.42, "charge": -0.95, "hydrogen_bonds_accepted": 1}, {"atoms": "Hf6–F7", "group": "F", "length_ang": 1.988, "bond_order": 0.69, "charge": -0.57, "hydrogen_bonds_accepted": 0, "angle_from_the_leaving_atom": 147}, {"atoms": "Hf6–F8", "group": "F", "length_ang": 1.975, "bond_order": 0.7, "charge": -0.57, "hydrogen_bonds_accepted": 0, "angle_from_the_leaving_atom": 92}, {"atoms": "Hf6–F9", "group": "F", "length_ang": 1.985, "bond_order": 0.69, "charge": -0.57, "hydrogen_bonds_accepted": 0, "angle_from_the_leaving_atom": 127}, {"atoms": "Hf6–F10", "group": "FH", "length_ang": 2.477, "bond_order": 0.2, "charge": -0.56, "hydrogen_bonds_accepted": 0, "angle_from_the_leaving_atom": 58}, {"atoms": "Hf6–O11", "group": "OH₂", "length_ang": 2.225, "bond_order": 0.39, "charge": -0.7, "hydrogen_bonds_accepted": 0, "angle_from_the_leaving_atom": 82}, {"atoms": "Hf6–O13", "group": "OH₂", "length_ang": 2.247, "bond_order": 0.37, "charge": -0.7, "hydrogen_bonds_accepted": 0, "angle_from_the_leaving_atom": 74}], "other_changing_bonds": [{"atoms": "O5–H17", "length_ang": 1.26, "bond_order": 0.34}, {"atoms": "F10–H17", "length_ang": 1.091, "bond_order": 0.44}]}, "intermediate 2", "saddle 3", "the products' complex"], "barrier_at_25_C_kJ_per_mol": {"ωB97M-V": 43.6, "PBE0-D3(BJ)": 46.4, "r²SCAN-D4": 42.3, "LC-ωPBE-D3(BJ)": 43.6, "ωB97M-V in C-PCM": 35.5}}, "net_reaction": {"about": "That bond's reaction with the neutral reagent, between separate molecules in the continuum with no explicit water, each at 1 mol/L but for water, which is pure. Against eight measured equilibria, ωB97M-V's net reactions are 28 kJ/mol (109%) too favourable for the four in which HF replaces a borate's OH, and 6 (47%) off on average for the rest. Against the NBS tables (Wagman et al., J. Phys. Chem. Ref. Data 11, Suppl. 2, 1982), ωB97M-V in SMD hydrates a lone HF 14 kJ/mol (43%) too weakly, and a water 4 kJ/mol (16%) too strongly, which by itself makes the side with HF too high.", "smiles": "F + O[Si](O)(O)[O][Hf]([F])([F])[F] >> O[Si](O)(O)O + [F][Hf]([F])([F])[F]", "free_energy_at_25_C_kJ_per_mol": {"ωB97M-V": -36.7, "PBE0-D3(BJ)": -35.3, "r²SCAN-D4": -41.2, "LC-ωPBE-D3(BJ)": -37.6, "CCSD(T)": -33.5, "ωB97M-V in C-PCM": -28.5}, "energy_without_thermal_terms_by_ωB97M-V_kJ_per_mol": -25.7}, "other_saddles_or_held_points": {"about": "These are the structures' own B3LYP-D4 energies, with no thermal terms, above the reactants' complex. None is on the paths above.", "list": [{"between": ["intermediate 1", "an intermediate with the bond whole, and a new group other than water on the metal"], "is_a_saddle": true, "energy_kJ_per_mol": 35.4, "changing_bonds_ang": ["O–H 1.28", "Hf–F 2.27", "F–H 1.09"]}, {"between": ["the reactants' complex", "an intermediate with the bond whole, and a new group other than water on the metal"], "is_a_saddle": true, "energy_kJ_per_mol": 41.1, "changing_bonds_ang": ["Hf–F 2.87"]}]}, "starts_in_the_search": 10661, "series": ["MF₃–OSi(OH)₃, in which what changes is the element M", "HfF₃–OSi(OH)₃ with each etchant"], "structures_ang": {"the separate cluster": ["O -1.074 1.749 0.875", "Si 0.309 0.904 0.646", "O 1.384 1.910 -0.067", "O 1.001 0.408 2.047", "O -0.088 -0.357 -0.285", "Hf -0.691 -1.782 -1.468", "F -2.541 -2.209 -1.040", "F -0.577 -1.147 -3.302", "F 0.456 -3.336 -1.223", "H -1.050 2.538 1.436", "H 2.301 1.616 -0.176", "H 0.572 -0.295 2.557"], "the reactants' complex": ["O -0.603 -1.751 -1.963", "Si -1.443 -1.193 -0.649", "O -2.438 -2.418 -0.212", "O -2.380 0.104 -0.992", "O -0.293 -0.827 0.415", "Hf 1.649 -0.426 0.831", "F 3.568 -0.010 0.487", "F 1.997 -1.946 2.041", "F 1.291 0.876 2.317", "F -1.067 2.424 -0.345", "O 1.920 -1.709 -1.013", "O -0.884 2.412 2.011", "O 1.353 1.302 -0.610", "H -1.057 -2.174 -2.706", "H -3.188 -2.224 0.370", "H -1.980 0.986 -0.835", "H -1.019 2.427 0.742", "H 2.670 -1.585 -1.616", "H 1.105 -1.837 -1.561", "H -0.097 1.849 2.217", "H -1.647 1.974 2.423", "H 0.491 1.784 -0.609", "H 2.053 1.962 -0.743"], "saddle 1": ["O 0.076 -1.937 -1.747", "Si -0.761 -0.559 -1.392", "O -0.231 0.733 -2.267", "O -2.342 -0.748 -1.779", "O -0.453 -0.207 0.134", "Hf 0.392 0.930 1.597", "F 0.876 2.722 2.360", "F 2.296 0.402 1.603", "F -0.397 0.423 3.339", "F 0.710 -1.789 2.215", "O 0.954 2.150 -0.270", "O 1.476 -3.065 0.287", "O -1.607 2.062 1.348", "H -0.110 -2.430 -2.561", "H -0.319 0.773 -3.230", "H -2.814 -1.530 -1.455", "H 1.042 -2.307 1.416", "H 0.577 1.853 -1.133", "H 0.892 3.117 -0.240", "H 1.017 -2.702 -0.511", "H 2.424 -2.930 0.129", "H -2.041 2.064 0.479", "H -1.658 2.974 1.679"], "intermediate 1": ["O 3.070 0.339 -1.572", "Si 1.589 0.479 -0.894", "O 0.517 1.127 -1.997", "O 1.766 1.516 0.378", "O 0.905 -0.853 -0.363", "Hf -0.318 -2.357 0.311", "F 1.165 -3.201 1.352", "F -1.654 -3.523 1.260", "F -0.110 -3.561 -1.251", "F -1.939 -1.434 -0.618", "O -0.816 1.661 1.395", "O -0.740 -0.957 2.053", "O -1.856 1.051 -0.907", "H 3.165 -0.141 -2.409", "H 0.776 1.910 -2.509", "H 2.295 2.320 0.263", "H -1.979 0.042 -0.809", "H -1.118 2.363 1.991", "H 0.132 1.837 1.191", "H -0.802 0.023 1.897", "H -1.438 -1.190 2.686", "H -1.017 1.161 -1.465", "H -1.592 1.388 0.016"], "saddle 2": ["O 1.597 1.075 -1.913", "Si 0.909 -0.423 -1.820", "O 2.023 -1.614 -1.835", "O -0.049 -0.766 -3.088", "O 0.095 -0.355 -0.398", "Hf 0.838 0.014 1.665", "F 1.737 0.559 3.337", "F -0.776 1.171 2.011", "F -0.008 -1.634 2.332", "F 2.494 -0.834 0.908", "O 1.706 1.871 0.661", "O -2.222 -1.043 -0.434", "O -3.302 0.450 1.408", "H 2.274 1.261 -2.582", "H 2.534 -1.690 -1.009", "H -2.711 -0.528 0.289", "H -1.051 -0.707 -0.406", "H 1.759 1.809 -0.327", "H 1.326 2.740 0.871", "H -2.450 0.787 1.765", "H -2.287 -1.985 -0.204", "H -0.721 -0.129 -3.373", "H -3.716 -0.030 2.142"], "intermediate 2": ["O -3.086 -0.931 0.913", "Si -1.651 -1.134 0.171", "O -1.869 -1.694 -1.340", "O -0.829 -2.111 1.170", "O -0.815 0.310 0.016", "Hf 0.365 1.414 -1.594", "F -1.255 2.315 -2.268", "F -0.030 -0.267 -2.638", "F 1.616 2.217 -2.878", "F 0.667 2.769 -0.148", "O -0.234 1.593 2.169", "O 2.092 0.264 -0.760", "O 1.861 -1.831 0.877", "H -3.810 -0.505 0.430", "H -1.251 -1.344 -2.018", "H 0.158 -2.096 1.100", "H 0.174 2.336 1.683", "H -0.646 0.783 0.911", "H 2.321 -2.614 0.532", "H 2.926 0.712 -0.545", "H 2.006 -0.520 -0.146", "H 2.287 -1.643 1.730", "H -0.996 1.977 2.632"], "saddle 3": ["O -0.377 2.594 -0.861", "Si 0.784 1.869 0.020", "O 0.502 1.912 1.640", "O 2.212 2.601 -0.247", "O 0.751 0.271 -0.328", "Hf -1.575 -1.291 -0.132", "F -2.190 0.577 -0.537", "F -2.914 -1.910 1.194", "F -2.780 -2.204 -1.412", "F -0.204 -2.703 0.239", "O -0.912 -0.403 1.881", "O 2.301 -1.610 0.614", "O -0.471 -1.199 -2.160", "H -1.213 2.085 -0.903", "H 0.322 2.747 2.099", "H 2.516 2.742 -1.157", "H 2.994 -1.924 0.013", "H -1.574 -0.448 2.589", "H -0.435 0.457 1.978", "H 1.569 -2.254 0.525", "H 1.452 -0.358 0.027", "H 0.234 -0.525 -2.119", "H -0.992 -1.027 -2.961"], "the products' complex": ["O 0.865 -0.435 2.104", "Si 0.406 1.122 2.032", "O 1.424 2.110 1.241", "O 0.361 1.752 3.537", "O -1.090 1.102 1.320", "Hf -0.793 -2.014 -1.467", "F -1.582 -3.684 -0.768", "F 0.729 -1.852 -0.137", "F 0.396 -2.905 -2.769", "F -2.209 -1.621 -2.807", "O -0.188 0.065 -1.930", "O 2.081 1.257 -1.263", "O -2.072 -1.028 0.096", "H 0.826 -0.988 1.289", "H 1.699 1.856 0.326", "H -0.233 1.359 4.194", "H 2.827 0.635 -1.243", "H -0.671 0.642 -2.541", "H 0.674 0.513 -1.688", "H 2.341 1.950 -1.893", "H -1.500 1.939 1.052", "H -2.551 -1.563 0.748", "H -1.739 -0.212 0.567"], "saddle 4": ["O 1.349 2.138 0.645", "Si 1.269 0.670 1.338", "O 2.706 0.531 2.102", "O -0.012 0.543 2.377", "O 0.993 -0.538 0.290", "Hf -0.389 -1.868 -0.788", "F -2.261 -2.486 -1.045", "F 0.087 -3.416 0.341", "F -0.085 -2.714 -2.557", "F 2.055 -1.885 -1.188", "O -0.694 -0.032 -2.008", "O -0.738 2.467 -1.091", "O -1.609 -0.888 0.824", "H 0.619 2.364 0.020", "H 2.885 -0.269 2.619", "H -0.211 1.260 2.999", "H 1.842 -1.136 -0.423", "H -0.740 0.908 -1.672", "H -1.106 -0.060 -2.886", "H -1.573 2.713 -0.658", "H -0.612 3.124 -1.795", "H -1.235 -0.338 1.556", "H -2.541 -1.089 0.998"]}, "run_times": ["search by a learned potential (OrbMol-v2) plus a model of solvation, 6 runs (11 to 23 atoms): 99 to 1,966 s each on 16 vCPUs (AMD EPYC, Intel Xeon).", "convergence of saddles, with the descents to their ends, by B3LYP-D4 in C-PCM water, in PySCF, 9 runs (23 atoms): 467 to 1,087 s each on 8 vCPUs (AMD EPYC, Intel Xeon).", "relaxation of the lowest candidates by B3LYP-D4 in C-PCM water, in PySCF, 6 runs (12 to 23 atoms): 67 to 825 s each on 8 vCPUs (AMD EPYC, Intel Xeon).", "vibrations by B3LYP-D4 in C-PCM water, in PySCF, 10 runs (12 to 23 atoms): 134 to 1,222 s each on 16 vCPUs (AMD EPYC, Intel Xeon).", "def2-TZVPD single points in PySCF, in four functionals in SMD water, and in ωB97M-V also in C-PCM and a vacuum, 18 runs (2 to 23 atoms): 11 to 1,436 s each on 4 vCPUs (AMD EPYC, Intel Xeon).", "relaxation of the lowest candidates by B3LYP-D4 in C-PCM water, in PySCF, 8 runs (2 to 11 atoms): 12 to 117 s each on 4 vCPUs (AMD EPYC, Intel Xeon).", "vibrations by B3LYP-D4 in C-PCM water, in PySCF, 5 runs (2 to 11 atoms): 7 to 113 s each on 4 vCPUs (AMD EPYC, Intel Xeon).", "search by a learned potential (OrbMol-v2) plus a model of solvation, 3 runs (2 to 9 atoms): 11 to 208 s each on 4 vCPUs (AMD EPYC)."]}